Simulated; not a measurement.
{"formula": "Y(OH)3", "space_group": "P6_3/m", "property": "band gap", "method": {"name": "HSE06, without phonons or spin–orbit coupling, but for the values that name the coupling", "program": "dft"}, "caution": "The crystal's structure or ground state is in some doubt; see the notes after the results.", "values": {"band_gap_eV": 5.55, "gap_type": "direct", "valence_top_at": "Γ", "conduction_bottom_at": "Γ", "least_direct_gap_eV": 5.55, "band_gap_with_spin_orbit_eV": 5.55}, "structure": {"cell": {"a": 6.28, "c": 3.532}, "sites": [["Y", "2c", "1/3", "2/3", 0.25], ["O", "6h", 0.396, 0.0846, 0.25], ["H", "6h", 0.2767, 0.1381, 0.25]], "relaxed_in": "r²SCAN", "starting_structure": "a measured one from the Crystallography Open Database"}, "ground_state": {"method": "r²SCAN", "program": "dft", "energy_above_hull_meV_per_atom": 0, "band_gap_eV": 4.41, "magnetic_order": "none"}, "notes_on_the_results": {"notes": ["Spin–orbit coupling doesn't change the gap in r²SCAN on this structure, and so is taken not to change HSE06's.", "The remaining notes are on the crystal's structure and ground state.", "Learned potentials relaxed some other structures of this formula and put them higher, and DFT didn't calculate them, so one may still be lower."], "on_the_method": {"known_error": "In our tests on crystals other than halides to which it gave 4 to 6 eV, HSE06 missed 14 measured band gaps by 0.4 eV on average, nearly always too narrow, and 28 edges of absorption by as much, either way."}}, "run_times": {"this_property": ["HSE06 single point with band energies (14 atoms, 54 k-points, bands at 1 k-point): 12 s on 16 vCPUs (AMD EPYC).", "r²SCAN+SOC single point with band energies (14 atoms, 112 k-points, with a search for the band edges over many further k-points): 6 s on 16 vCPUs (AMD EPYC).", "Together these used 4.8 vCPU-minutes.", "Of these, the runs added for a study of the band edges with spin–orbit coupling (methods run: r²SCAN+SOC) used 96 vCPU-seconds.", "A calculation may also rest on runs that weren't added for it."]}}